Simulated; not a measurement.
{"material": "amorphous Sc₁O₁.₂₉N₀.₁₄ on GaN", "family": "amorphous insulators on GaN and silicon carbide", "design": {"channel": "GaN", "host": "Sc", "guest": null, "share": 0.1, "nitrogen": 0.1}, "what": "one periodic stack of amorphous Sc₁O₁.₂₉N₀.₁₄ and GaN(0001), with two interfaces", "formula": "Ga120Sc47H18N127O69", "method": "Quenched from the melt with the learned potential PET-MAD, and partly relaxed in r²SCAN with the channel's inner planes held. The barriers use this stack's line-up, HSE06 edges for the channel, and dielectric-dependent PBE0 edges for the vibrating glass. The channel is two mirrored halves, whose backs are capped with hydrogen and face each other across a gap.", "check_against_measurements": {"summary": "Barriers for holes were compared with 18 photoemission values from three groups, mostly of simple oxides on GaN. A change of insulator within one group's values was 0.63 eV off, against 1.03 eV for predicting no change, but among the metal oxides alone it was hardly better than predicting no change. Barriers for electrons failed the same check (1.6 eV off, no better than no change), and oxynitrides, the interface's own dipole and the other properties are unchecked.", "properties": {"barrier for holes": {"bar": "missed, with an error in a change of 0.63 eV, where 0.5 was allowed and predicting no change gives 1.03", "least_change_taken_as_resolved": "0.65 eV"}}, "failed": {"barrier for electrons": "an error in a change of 1.63 eV, against a bar of 0.50 and 1.60 for predicting no change"}}, "known_limit": "Against 12 measured cases on GaN and SiC, ten of this method's conduction edges were within about 0.8 eV, as often high as low. MgO's was about 3 eV too low, and that of an oxide of Al and Ti 1.5 eV too high. So a change in the barrier for electrons between insulators was no better than predicting none.", "caveats": ["By our own rule, a cell is partly crystallised if its cations' strongest Bragg peak is over half a perfect crystal's. Glassy ones have 0.15 to 0.4 of it, and some lie between.", "The hybrid's gaps of these glasses can miss those of real films by about 2 eV either way. Silica's is 9.9 eV against a measured 8.9 (Afanas'ev and Stesmans, 2000), and MgO's barriers on GaN are 2.3 eV for holes and 0.1 for electrons, against a measured 1.2 and 2.8 (Supardan and colleagues, 2019)."], "quench_ps": 13.8, "partly_crystallised": false, "strongest_bragg_peak_of_the_cations": 0.476, "barriers_ev": {"electrons": 1.494, "holes": 0.407}, "r2scan_gap_at_one_k_point_ev": 1.667, "largest_force_left_ev_angstrom": 0.085, "structure_from_learned_potential": {"lattice_angstrom": [[9.567, 5.524, 0.0], [-9.567, 5.524, 0.0], [0.0, 0.0, 47.056]], "sites_fractional": [["Ga", 0.0048, 0.5065, 0.5956], ["Ga", 0.1717, 0.836, 0.5955], ["Ga", 0.0043, 0.0046, 0.5951], ["Ga", 0.1743, 0.3373, 0.5954], ["Ga", 0.3368, 0.6713, 0.5967], ["Ga", 0.3396, 0.1713, 0.5976], ["Ga", 0.5062, 0.5024, 0.5956], ["Ga", 0.6711, 0.8371, 0.5961], ["Ga", 0.5041, 0.0034, 0.5965], ["Ga", 0.67, 0.3361, 0.5967], ["Ga", 0.8365, 0.6694, 0.597], ["Ga", 0.837, 0.1687, 0.595], ["N", 0.1709, 0.6699, 0.5822], ["N", 0.3373, 0.0035, 0.5826], ["N", 0.1721, 0.1701, 0.5824], ["N", 0.3397, 0.5052, 0.5828], ["N", 0.5038, 0.8365, 0.5831], ["N", 0.5052, 0.3361, 0.5825], ["N", 0.6704, 0.6704, 0.5824], ["N", 0.8371, 0.0029, 0.5821], ["N", 0.6711, 0.1706, 0.5827], ["N", 0.8361, 0.5016, 0.5826], ["N", 0.0044, 0.837, 0.5827], ["N", 0.0049, 0.3375, 0.5831], ["Ga", 0.1674, 0.6673, 0.5408], ["Ga", 0.3339, 0.0007, 0.5413], ["Ga", 0.1678, 0.167, 0.541], ["Ga", 0.3345, 0.501, 0.5411], ["Ga", 0.5004, 0.8337, 0.5414], ["Ga", 0.5005, 0.3333, 0.5411], ["Ga", 0.6674, 0.6672, 0.5411], ["Ga", 0.8337, 0.0, 0.5407], ["Ga", 0.6669, 0.1674, 0.5411], ["Ga", 0.8333, 0.5, 0.5412], ["Ga", 0.0004, 0.8334, 0.5411], ["Ga", 0.0006, 0.3339, 0.5411], ["N", 0.0, 0.5, 0.5275], ["N", 0.1667, 0.8333, 0.5275], ["N", 0.0, 0.0, 0.5275], ["N", 0.1667, 0.3333, 0.5275], ["N", 0.3333, 0.6667, 0.5275], ["N", 0.3333, 0.1667, 0.5275], ["N", 0.5, 0.5, 0.5275], ["N", 0.6667, 0.8333, 0.5275], ["N", 0.5, 0.0, 0.5275], ["N", 0.6667, 0.3333, 0.5275], ["N", 0.8333, 0.6667, 0.5275], ["N", 0.8333, 0.1667, 0.5275], ["Ga", 0.0, 0.5, 0.4859], ["Ga", 0.1667, 0.8333, 0.4859], ["Ga", 0.0, 0.0, 0.4859], ["Ga", 0.1667, 0.3333, 0.4859], ["Ga", 0.3333, 0.6667, 0.4859], ["Ga", 0.3333, 0.1667, 0.4859], ["Ga", 0.5, 0.5, 0.4859], ["Ga", 0.6667, 0.8333, 0.4859], ["Ga", 0.5, 0.0, 0.4859], ["Ga", 0.6667, 0.3333, 0.4859], ["Ga", 0.8333, 0.6667, 0.4859], ["Ga", 0.8333, 0.1667, 0.4859], ["N", 0.1667, 0.6667, 0.4723], ["N", 0.3333, 1.0, 0.4723], ["N", 0.1667, 0.1667, 0.4723], ["N", 0.3333, 0.5, 0.4723], ["N", 0.5, 0.8333, 0.4723], ["N", 0.5, 0.3333, 0.4723], ["N", 0.6667, 0.6667, 0.4723], ["N", 0.8333, 1.0, 0.4723], ["N", 0.6667, 0.1667, 0.4723], ["N", 0.8333, 0.5, 0.4723], ["N", 0.0, 0.8333, 0.4723], ["N", 1.0, 0.3333, 0.4723], ["Ga", 0.1667, 0.6667, 0.4307], ["Ga", 0.3333, 1.0, 0.4307], ["Ga", 0.1667, 0.1667, 0.4307], ["Ga", 0.3333, 0.5, 0.4307], ["Ga", 0.5, 0.8333, 0.4307], ["Ga", 0.5, 0.3333, 0.4307], ["Ga", 0.6667, 0.6667, 0.4307], ["Ga", 0.8333, 1.0, 0.4307], ["Ga", 0.6667, 0.1667, 0.4307], ["Ga", 0.8333, 0.5, 0.4307], ["Ga", 0.0, 0.8333, 0.4307], ["Ga", 1.0, 0.3333, 0.4307], ["N", 0.0, 0.5, 0.4171], ["N", 0.1667, 0.8333, 0.4171], ["N", 0.0, 0.0, 0.4171], ["N", 0.1667, 0.3333, 0.4171], ["N", 0.3333, 0.6667, 0.4171], ["N", 0.3333, 0.1667, 0.4171], ["N", 0.5, 0.5, 0.4171], ["N", 0.6667, 0.8333, 0.4171], ["N", 0.5, 0.0, 0.4171], ["N", 0.6667, 0.3333, 0.4171], ["N", 0.8333, 0.6667, 0.4171], ["N", 0.8333, 0.1667, 0.4171], ["Ga", 0.0, 0.5, 0.3755], ["Ga", 0.1667, 0.8333, 0.3755], ["Ga", 0.0, 0.0, 0.3755], ["Ga", 0.1667, 0.3333, 0.3755], ["Ga", 0.3333, 0.6667, 0.3755], ["Ga", 0.3333, 0.1667, 0.3755], ["Ga", 0.5, 0.5, 0.3755], ["Ga", 0.6667, 0.8333, 0.3755], ["Ga", 0.5, 0.0, 0.3755], ["Ga", 0.6667, 0.3333, 0.3755], ["Ga", 0.8333, 0.6667, 0.3755], ["Ga", 0.8333, 0.1667, 0.3755], ["N", 0.1667, 0.6667, 0.3619], ["N", 0.3333, 1.0, 0.3619], ["N", 0.1667, 0.1667, 0.3619], ["N", 0.3333, 0.5, 0.3619], ["N", 0.5, 0.8333, 0.3619], ["N", 0.5, 0.3333, 0.3619], ["N", 0.6667, 0.6667, 0.3619], ["N", 0.8333, 1.0, 0.3619], ["N", 0.6667, 0.1667, 0.3619], ["N", 0.8333, 0.5, 0.3619], ["N", 0.0, 0.8333, 0.3619], ["N", 1.0, 0.3333, 0.3619], ["H", 0.3333, 1.0, 0.3402], ["H", 0.1667, 0.1667, 0.3402], ["H", 0.3333, 0.5, 0.3402], ["H", 0.5, 0.8333, 0.3402], ["H", 0.6667, 0.6667, 0.3402], ["H", 0.6667, 0.1667, 0.3402], ["H", 0.8333, 0.5, 0.3402], ["H", 0.0, 0.8333, 0.3402], ["H", 1.0, 0.3333, 0.3402], ["Ga", 0.9971, 0.4959, 0.0005], ["Ga", 0.1634, 0.8316, 0.9994], ["Ga", 0.9978, 0.9961, 0.9993], ["Ga", 0.1649, 0.3313, 0.9987], ["Ga", 0.3321, 0.6653, 0.9994], ["Ga", 0.3299, 0.1628, 0.0008], ["Ga", 0.4974, 0.4968, 0.9989], ["Ga", 0.6669, 0.8297, 0.0007], ["Ga", 0.5003, 0.9986, 0.0021], ["Ga", 0.6651, 0.3312, 0.0013], ["Ga", 0.8312, 0.6638, 0.9999], ["Ga", 0.8333, 0.1646, 0.0002], ["N", 0.1652, 0.665, 0.0129], ["N", 0.3308, 0.9967, 0.0137], ["N", 0.1635, 0.1637, 0.0132], ["N", 0.3313, 0.4985, 0.0124], ["N", 0.4993, 0.8299, 0.0136], ["N", 0.4971, 0.3301, 0.0136], ["N", 0.6629, 0.6618, 0.0137], ["N", 0.8326, 0.9976, 0.0134], ["N", 0.6675, 0.1657, 0.0142], ["N", 0.8319, 0.4982, 0.0138], ["N", 0.9976, 0.8309, 0.0135], ["N", 0.0007, 0.3318, 0.0138], ["Ga", 0.1668, 0.6669, 0.0548], ["Ga", 0.3326, 0.9993, 0.0553], ["Ga", 0.1659, 0.1664, 0.0549], ["Ga", 0.3331, 0.4998, 0.0545], ["Ga", 0.4998, 0.8324, 0.0553], ["Ga", 0.4996, 0.3331, 0.0552], ["Ga", 0.666, 0.6658, 0.0551], ["Ga", 0.8336, 0.9998, 0.0551], ["Ga", 0.6673, 0.1669, 0.0555], ["Ga", 0.8336, 0.5001, 0.0553], ["Ga", 0.9998, 0.8331, 0.055], ["Ga", 0.0006, 0.3332, 0.0551], ["N", 0.0, 0.5, 0.0688], ["N", 0.1667, 0.8333, 0.0688], ["N", 0.0, 0.0, 0.0688], ["N", 0.1667, 0.3333, 0.0688], ["N", 0.3333, 0.6667, 0.0688], ["N", 0.3333, 0.1667, 0.0688], ["N", 0.5, 0.5, 0.0688], ["N", 0.6667, 0.8333, 0.0688], ["N", 0.5, 0.0, 0.0688], ["N", 0.6667, 0.3333, 0.0688], ["N", 0.8333, 0.6667, 0.0688], ["N", 0.8333, 0.1667, 0.0688], ["Ga", 0.0, 0.5, 0.1104], ["Ga", 0.1667, 0.8333, 0.1104], ["Ga", 0.0, 0.0, 0.1104], ["Ga", 0.1667, 0.3333, 0.1104], ["Ga", 0.3333, 0.6667, 0.1104], ["Ga", 0.3333, 0.1667, 0.1104], ["Ga", 0.5, 0.5, 0.1104], ["Ga", 0.6667, 0.8333, 0.1104], ["Ga", 0.5, 0.0, 0.1104], ["Ga", 0.6667, 0.3333, 0.1104], ["Ga", 0.8333, 0.6667, 0.1104], ["Ga", 0.8333, 0.1667, 0.1104], ["N", 0.1667, 0.6667, 0.124], ["N", 0.3333, 1.0, 0.124], ["N", 0.1667, 0.1667, 0.124], ["N", 0.3333, 0.5, 0.124], ["N", 0.5, 0.8333, 0.124], ["N", 0.5, 0.3333, 0.124], ["N", 0.6667, 0.6667, 0.124], ["N", 0.8333, 1.0, 0.124], ["N", 0.6667, 0.1667, 0.124], ["N", 0.8333, 0.5, 0.124], ["N", 0.0, 0.8333, 0.124], ["N", 1.0, 0.3333, 0.124], ["Ga", 0.1667, 0.6667, 0.1656], ["Ga", 0.3333, 1.0, 0.1656], ["Ga", 0.1667, 0.1667, 0.1656], ["Ga", 0.3333, 0.5, 0.1656], ["Ga", 0.5, 0.8333, 0.1656], ["Ga", 0.5, 0.3333, 0.1656], ["Ga", 0.6667, 0.6667, 0.1656], ["Ga", 0.8333, 1.0, 0.1656], ["Ga", 0.6667, 0.1667, 0.1656], ["Ga", 0.8333, 0.5, 0.1656], ["Ga", 0.0, 0.8333, 0.1656], ["Ga", 1.0, 0.3333, 0.1656], ["N", 0.0, 0.5, 0.1792], ["N", 0.1667, 0.8333, 0.1792], ["N", 0.0, 0.0, 0.1792], ["N", 0.1667, 0.3333, 0.1792], ["N", 0.3333, 0.6667, 0.1792], ["N", 0.3333, 0.1667, 0.1792], ["N", 0.5, 0.5, 0.1792], ["N", 0.6667, 0.8333, 0.1792], ["N", 0.5, 0.0, 0.1792], ["N", 0.6667, 0.3333, 0.1792], ["N", 0.8333, 0.6667, 0.1792], ["N", 0.8333, 0.1667, 0.1792], ["Ga", 0.0, 0.5, 0.2208], ["Ga", 0.1667, 0.8333, 0.2208], ["Ga", 0.0, 0.0, 0.2208], ["Ga", 0.1667, 0.3333, 0.2208], ["Ga", 0.3333, 0.6667, 0.2208], ["Ga", 0.3333, 0.1667, 0.2208], ["Ga", 0.5, 0.5, 0.2208], ["Ga", 0.6667, 0.8333, 0.2208], ["Ga", 0.5, 0.0, 0.2208], ["Ga", 0.6667, 0.3333, 0.2208], ["Ga", 0.8333, 0.6667, 0.2208], ["Ga", 0.8333, 0.1667, 0.2208], ["N", 0.1667, 0.6667, 0.2344], ["N", 0.3333, 1.0, 0.2344], ["N", 0.1667, 0.1667, 0.2344], ["N", 0.3333, 0.5, 0.2344], ["N", 0.5, 0.8333, 0.2344], ["N", 0.5, 0.3333, 0.2344], ["N", 0.6667, 0.6667, 0.2344], ["N", 0.8333, 1.0, 0.2344], ["N", 0.6667, 0.1667, 0.2344], ["N", 0.8333, 0.5, 0.2344], ["N", 0.0, 0.8333, 0.2344], ["N", 1.0, 0.3333, 0.2344], ["H", 0.3333, 1.0, 0.2561], ["H", 0.1667, 0.1667, 0.2561], ["H", 0.3333, 0.5, 0.2561], ["H", 0.5, 0.8333, 0.2561], ["H", 0.6667, 0.6667, 0.2561], ["H", 0.6667, 0.1667, 0.2561], ["H", 0.8333, 0.5, 0.2561], ["H", 0.0, 0.8333, 0.2561], ["H", 1.0, 0.3333, 0.2561], ["O", 0.8872, 0.6346, 0.7475], ["Sc", 0.6286, 0.3003, 0.8827], ["O", 0.1435, 0.6399, 0.9009], ["Sc", 0.4472, 0.9768, 0.7185], ["O", 0.4868, 0.4705, 0.9597], ["O", 0.1831, 0.5031, 0.6813], ["N", 0.798, 0.596, 0.8035], ["O", 0.5193, 0.6409, 0.6856], ["O", 0.3235, 0.1498, 0.9605], ["Sc", 0.6793, 0.6793, 0.6573], ["Sc", 0.0133, 0.8423, 0.6562], ["O", 0.5082, 0.9998, 0.9628], ["N", 0.6438, 0.7499, 0.7997], ["O", 0.7155, 0.0371, 0.689], ["O", 0.5005, 0.3155, 0.9146], ["O", 0.1779, 0.8323, 0.6357], ["Sc", 0.9416, 0.967, 0.8752], ["O", 0.6737, 0.3376, 0.6376], ["O", 0.1819, 0.3436, 0.6351], ["O", 0.7919, 0.2865, 0.8597], ["Sc", 0.8573, 0.6869, 0.7101], ["Sc", 0.8925, 0.2255, 0.7727], ["Sc", 0.6879, 0.9305, 0.8212], ["O", 0.8524, 0.1815, 0.9614], ["Sc", 0.3837, 0.9182, 0.884], ["O", 0.7955, 0.0175, 0.8576], ["Sc", 0.657, 0.4949, 0.9377], ["Sc", 0.1989, 0.3746, 0.7088], ["Sc", 0.8316, 0.3279, 0.9391], ["Sc", 0.3238, 0.3059, 0.9373], ["Sc", 0.1826, 0.1711, 0.6594], ["O", 0.848, 0.7743, 0.8524], ["Sc", 0.4391, 0.2168, 0.769], ["O", 0.9535, 0.5845, 0.8523], ["Sc", 0.6922, 0.8887, 0.7213], ["O", 0.157, 0.1514, 0.9152], ["Sc", 0.8457, 0.51, 0.6586], ["O", 0.0837, 0.4204, 0.8479], ["O", 0.5816, 0.4014, 0.747], ["O", 0.2882, 0.574, 0.7912], ["O", 0.9382, 0.2802, 0.9077], ["O", 0.513, 0.5047, 0.6359], ["Sc", 0.8397, 0.0029, 0.6589], ["Sc", 0.9866, 0.7457, 0.8227], ["O", 0.0645, 0.2579, 0.7986], ["O", 0.0599, 0.1045, 0.8456], ["O", 0.8515, 0.3314, 0.6798], ["O", 0.6549, 0.1818, 0.9142], ["Sc", 0.5127, 0.8443, 0.9431], ["N", 0.3503, 0.1833, 0.6374], ["O", 0.6619, 0.4615, 0.8556], ["O", 0.0114, 0.5122, 0.6359], ["O", 0.6193, 0.2769, 0.7985], ["O", 0.6634, 0.3266, 0.9615], ["Sc", 0.7842, 0.4144, 0.8268], ["Sc", 0.4915, 0.1463, 0.9395], ["O", 0.6946, 0.5269, 0.6876], ["Sc", 0.1912, 0.6863, 0.6644], ["O", 0.1688, 0.3152, 0.9594], ["O", 0.1483, 0.824, 0.9599], ["O", 0.3277, 0.9912, 0.9145], ["Sc", 0.7426, 0.089, 0.8921], ["Sc", 0.3415, 0.0064, 0.6587], ["Sc", 0.1489, 0.9754, 0.9329], ["O", 0.1689, 0.0047, 0.6777], ["O", 0.5099, 0.1546, 0.684], ["Sc", 0.8194, 0.7503, 0.7739], ["O", 0.6646, 0.8275, 0.9607], ["Sc", 0.8702, 0.216, 0.7132], ["O", 0.3228, 0.8512, 0.687], ["Sc", 0.0141, 0.3457, 0.6547], ["Sc", 0.9949, 0.4613, 0.8804], ["O", 0.9926, 0.4926, 0.9607], ["Sc", 0.4711, 0.7506, 0.7801], ["Sc", 0.7684, 0.4374, 0.7636], ["O", 0.3262, 0.6648, 0.6361], ["O", 0.3334, 0.6869, 0.9591], ["Sc", 0.5362, 0.5244, 0.7199], ["O", 0.8422, 0.1676, 0.6352], ["N", 0.3613, 0.0252, 0.749], ["O", 0.8107, 0.4658, 0.9076], ["O", 0.0062, 0.0136, 0.6354], ["O", 0.0637, 0.3227, 0.741], ["O", 0.9991, 0.6779, 0.6828], ["O", 0.5324, 0.8963, 0.9014], ["Sc", 0.1153, 0.5412, 0.813], ["O", 0.924, 0.4179, 0.7957], ["O", 0.5124, 0.0212, 0.6352], ["Sc", 0.6739, 0.6228, 0.8298], ["O", 0.3436, 0.3478, 0.6842], ["O", 0.1506, 0.7332, 0.8069], ["O", 0.8255, 0.0561, 0.7422], ["O", 0.3545, 0.482, 0.737], ["O", 0.7065, 0.7181, 0.7345], ["O", 0.6928, 0.8471, 0.6355], ["Sc", 0.2138, 0.9027, 0.7795], ["Sc", 0.1504, 0.6585, 0.942], ["N", 0.0194, 0.8982, 0.7909], ["O", 0.991, 0.9855, 0.9592], ["Sc", 0.999, 0.1664, 0.9358], ["O", 0.8452, 0.996, 0.9111], ["O", 0.4998, 0.9007, 0.8096], ["N", 0.3172, 0.0632, 0.8075], ["O", 0.7968, 0.2912, 0.7439], ["O", 0.9847, 0.8445, 0.9051], ["O", 0.025, 0.2061, 0.684], ["Sc", 0.6682, 0.1622, 0.6599], ["Sc", 0.8519, 0.6461, 0.8856], ["O", 0.8065, 0.6591, 0.9612], ["Sc", 0.3624, 0.5295, 0.6576], ["Sc", 0.9575, 0.2154, 0.8362], ["Sc", 0.2251, 0.3889, 0.7711], ["O", 0.7058, 0.653, 0.9097], ["O", 0.5023, 0.0897, 0.8623], ["Sc", 0.503, 0.3278, 0.6616], ["Sc", 0.5, 0.0863, 0.8189], ["Sc", 0.1481, 0.1052, 0.8065], ["O", 0.8432, 0.8429, 0.6834], ["Sc", 0.8163, 0.8186, 0.9366], ["N", 0.8405, 0.668, 0.6364], ["O", 0.2868, 0.2558, 0.7777], ["O", 0.792, 0.1192, 0.807], ["O", 0.5176, 0.8528, 0.7412]]}, "structure_after_r2scan": {"lattice_angstrom": [[9.567, 5.524, 0.0], [-9.567, 5.524, 0.0], [0.0, 0.0, 47.056]], "sites_fractional": [["Ga", 0.0031, 0.5049, 0.596], ["Ga", 0.1699, 0.8344, 0.5959], ["Ga", 0.0025, 0.0031, 0.5954], ["Ga", 0.172, 0.3357, 0.5956], ["Ga", 0.3347, 0.6696, 0.5971], ["Ga", 0.3378, 0.1697, 0.5978], ["Ga", 0.5041, 0.501, 0.5958], ["Ga", 0.6694, 0.8356, 0.5964], ["Ga", 0.502, 0.0017, 0.5968], ["Ga", 0.6683, 0.3347, 0.597], ["Ga", 0.8348, 0.6677, 0.5973], ["Ga", 0.8348, 0.167, 0.5953], ["N", 0.1692, 0.6685, 0.5824], ["N", 0.3355, 0.0017, 0.5828], ["N", 0.1702, 0.1686, 0.5826], ["N", 0.3376, 0.5037, 0.5829], ["N", 0.502, 0.8349, 0.5833], ["N", 0.5039, 0.3353, 0.5826], ["N", 0.6685, 0.669, 0.5826], ["N", 0.8355, 0.0017, 0.5822], ["N", 0.6692, 0.1692, 0.5829], ["N", 0.8347, 0.4999, 0.5828], ["N", 0.0032, 0.8359, 0.5829], ["N", 0.0031, 0.3361, 0.5832], ["Ga", 0.1672, 0.6671, 0.5411], ["Ga", 0.3337, 0.0005, 0.5415], ["Ga", 0.1676, 0.1669, 0.5412], ["Ga", 0.3343, 0.501, 0.5413], ["Ga", 0.5003, 0.8336, 0.5416], ["Ga", 0.5005, 0.3334, 0.5413], ["Ga", 0.6671, 0.667, 0.5413], ["Ga", 0.8335, 0.9999, 0.5409], ["Ga", 0.6667, 0.1673, 0.5413], ["Ga", 0.8331, 0.4998, 0.5414], ["Ga", 0.0003, 0.8334, 0.5414], ["Ga", 0.0005, 0.3339, 0.5413], ["N", 0.0, 0.5, 0.5275], ["N", 0.1667, 0.8333, 0.5275], ["N", 0.0, 0.0, 0.5275], ["N", 0.1667, 0.3333, 0.5275], ["N", 0.3333, 0.6667, 0.5275], ["N", 0.3333, 0.1667, 0.5275], ["N", 0.5, 0.5, 0.5275], ["N", 0.6667, 0.8333, 0.5275], ["N", 0.5, 0.0, 0.5275], ["N", 0.6667, 0.3333, 0.5275], ["N", 0.8333, 0.6667, 0.5275], ["N", 0.8333, 0.1667, 0.5275], ["Ga", 0.0, 0.5, 0.4859], ["Ga", 0.1667, 0.8333, 0.4859], ["Ga", 0.0, 0.0, 0.4859], ["Ga", 0.1667, 0.3333, 0.4859], ["Ga", 0.3333, 0.6667, 0.4859], ["Ga", 0.3333, 0.1667, 0.4859], ["Ga", 0.5, 0.5, 0.4859], ["Ga", 0.6667, 0.8333, 0.4859], ["Ga", 0.5, 0.0, 0.4859], ["Ga", 0.6667, 0.3333, 0.4859], ["Ga", 0.8333, 0.6667, 0.4859], ["Ga", 0.8333, 0.1667, 0.4859], ["N", 0.1667, 0.6667, 0.4723], ["N", 0.3333, 1.0, 0.4723], ["N", 0.1667, 0.1667, 0.4723], ["N", 0.3333, 0.5, 0.4723], ["N", 0.5, 0.8333, 0.4723], ["N", 0.5, 0.3333, 0.4723], ["N", 0.6667, 0.6667, 0.4723], ["N", 0.8333, 1.0, 0.4723], ["N", 0.6667, 0.1667, 0.4723], ["N", 0.8333, 0.5, 0.4723], ["N", 0.0, 0.8333, 0.4723], ["N", 1.0, 0.3333, 0.4723], ["Ga", 0.1667, 0.6667, 0.4307], ["Ga", 0.3333, 1.0, 0.4307], ["Ga", 0.1667, 0.1667, 0.4307], ["Ga", 0.3333, 0.5, 0.4307], ["Ga", 0.5, 0.8333, 0.4307], ["Ga", 0.5, 0.3333, 0.4307], ["Ga", 0.6667, 0.6667, 0.4307], ["Ga", 0.8333, 1.0, 0.4307], ["Ga", 0.6667, 0.1667, 0.4307], ["Ga", 0.8333, 0.5, 0.4307], ["Ga", 0.0, 0.8333, 0.4307], ["Ga", 1.0, 0.3333, 0.4307], ["N", 0.0, 0.5, 0.4171], ["N", 0.1667, 0.8333, 0.4171], ["N", 0.0, 0.0, 0.4171], ["N", 0.1667, 0.3333, 0.4171], ["N", 0.3333, 0.6667, 0.4171], ["N", 0.3333, 0.1667, 0.4171], ["N", 0.5, 0.5, 0.4171], ["N", 0.6667, 0.8333, 0.4171], ["N", 0.5, 0.0, 0.4171], ["N", 0.6667, 0.3333, 0.4171], ["N", 0.8333, 0.6667, 0.4171], ["N", 0.8333, 0.1667, 0.4171], ["Ga", 0.0, 0.5, 0.3755], ["Ga", 0.1667, 0.8333, 0.3755], ["Ga", 0.0, 0.0, 0.3755], ["Ga", 0.1667, 0.3333, 0.3755], ["Ga", 0.3333, 0.6667, 0.3755], ["Ga", 0.3333, 0.1667, 0.3755], ["Ga", 0.5, 0.5, 0.3755], ["Ga", 0.6667, 0.8333, 0.3755], ["Ga", 0.5, 0.0, 0.3755], ["Ga", 0.6667, 0.3333, 0.3755], ["Ga", 0.8333, 0.6667, 0.3755], ["Ga", 0.8333, 0.1667, 0.3755], ["N", 0.1667, 0.6667, 0.3619], ["N", 0.3333, 1.0, 0.3619], ["N", 0.1667, 0.1667, 0.3619], ["N", 0.3333, 0.5, 0.3619], ["N", 0.5, 0.8333, 0.3619], ["N", 0.5, 0.3333, 0.3619], ["N", 0.6667, 0.6667, 0.3619], ["N", 0.8333, 1.0, 0.3619], ["N", 0.6667, 0.1667, 0.3619], ["N", 0.8333, 0.5, 0.3619], ["N", 0.0, 0.8333, 0.3619], ["N", 1.0, 0.3333, 0.3619], ["H", 0.3333, 1.0, 0.3402], ["H", 0.1667, 0.1667, 0.3402], ["H", 0.3333, 0.5, 0.3402], ["H", 0.5, 0.8333, 0.3402], ["H", 0.6667, 0.6667, 0.3402], ["H", 0.6667, 0.1667, 0.3402], ["H", 0.8333, 0.5, 0.3402], ["H", 0.0, 0.8333, 0.3402], ["H", 1.0, 0.3333, 0.3402], ["Ga", 0.9957, 0.4963, 0.0003], ["Ga", 0.1616, 0.8322, 0.9994], ["Ga", 0.9966, 0.9967, 0.9991], ["Ga", 0.1637, 0.3317, 0.9986], ["Ga", 0.3304, 0.6659, 0.9993], ["Ga", 0.3286, 0.1633, 0.0007], ["Ga", 0.4959, 0.4971, 0.9989], ["Ga", 0.6655, 0.8302, 0.0005], ["Ga", 0.499, 0.9991, 0.0019], ["Ga", 0.6637, 0.3317, 0.0012], ["Ga", 0.8295, 0.6643, 0.9998], ["Ga", 0.832, 0.1653, 0.0001], ["N", 0.1638, 0.6656, 0.0129], ["N", 0.3296, 0.9971, 0.0136], ["N", 0.1625, 0.1641, 0.0132], ["N", 0.3303, 0.4994, 0.0125], ["N", 0.498, 0.8305, 0.0136], ["N", 0.4957, 0.3305, 0.0137], ["N", 0.6616, 0.6625, 0.0137], ["N", 0.8315, 0.9982, 0.0134], ["N", 0.6663, 0.1662, 0.0142], ["N", 0.8308, 0.4988, 0.0138], ["N", 0.996, 0.8313, 0.0135], ["N", 0.9996, 0.3325, 0.0137], ["Ga", 0.1665, 0.6667, 0.0547], ["Ga", 0.3324, 0.9995, 0.0552], ["Ga", 0.1658, 0.1664, 0.0548], ["Ga", 0.3329, 0.4998, 0.0544], ["Ga", 0.4998, 0.8325, 0.0552], ["Ga", 0.4994, 0.3332, 0.0551], ["Ga", 0.6659, 0.6658, 0.055], ["Ga", 0.8335, 0.9999, 0.0549], ["Ga", 0.6673, 0.167, 0.0554], ["Ga", 0.8334, 0.5003, 0.0552], ["Ga", 0.9995, 0.8332, 0.0549], ["Ga", 0.0005, 0.3334, 0.055], ["N", 0.0, 0.5, 0.0688], ["N", 0.1667, 0.8333, 0.0688], ["N", 0.0, 0.0, 0.0688], ["N", 0.1667, 0.3333, 0.0688], ["N", 0.3333, 0.6667, 0.0688], ["N", 0.3333, 0.1667, 0.0688], ["N", 0.5, 0.5, 0.0688], ["N", 0.6667, 0.8333, 0.0688], ["N", 0.5, 0.0, 0.0688], ["N", 0.6667, 0.3333, 0.0688], ["N", 0.8333, 0.6667, 0.0688], ["N", 0.8333, 0.1667, 0.0688], ["Ga", 0.0, 0.5, 0.1104], ["Ga", 0.1667, 0.8333, 0.1104], ["Ga", 0.0, 0.0, 0.1104], ["Ga", 0.1667, 0.3333, 0.1104], ["Ga", 0.3333, 0.6667, 0.1104], ["Ga", 0.3333, 0.1667, 0.1104], ["Ga", 0.5, 0.5, 0.1104], ["Ga", 0.6667, 0.8333, 0.1104], ["Ga", 0.5, 0.0, 0.1104], ["Ga", 0.6667, 0.3333, 0.1104], ["Ga", 0.8333, 0.6667, 0.1104], ["Ga", 0.8333, 0.1667, 0.1104], ["N", 0.1667, 0.6667, 0.124], ["N", 0.3333, 1.0, 0.124], ["N", 0.1667, 0.1667, 0.124], ["N", 0.3333, 0.5, 0.124], ["N", 0.5, 0.8333, 0.124], ["N", 0.5, 0.3333, 0.124], ["N", 0.6667, 0.6667, 0.124], ["N", 0.8333, 1.0, 0.124], ["N", 0.6667, 0.1667, 0.124], ["N", 0.8333, 0.5, 0.124], ["N", 0.0, 0.8333, 0.124], ["N", 1.0, 0.3333, 0.124], ["Ga", 0.1667, 0.6667, 0.1656], ["Ga", 0.3333, 1.0, 0.1656], ["Ga", 0.1667, 0.1667, 0.1656], ["Ga", 0.3333, 0.5, 0.1656], ["Ga", 0.5, 0.8333, 0.1656], ["Ga", 0.5, 0.3333, 0.1656], ["Ga", 0.6667, 0.6667, 0.1656], ["Ga", 0.8333, 1.0, 0.1656], ["Ga", 0.6667, 0.1667, 0.1656], ["Ga", 0.8333, 0.5, 0.1656], ["Ga", 0.0, 0.8333, 0.1656], ["Ga", 1.0, 0.3333, 0.1656], ["N", 0.0, 0.5, 0.1792], ["N", 0.1667, 0.8333, 0.1792], ["N", 0.0, 0.0, 0.1792], ["N", 0.1667, 0.3333, 0.1792], ["N", 0.3333, 0.6667, 0.1792], ["N", 0.3333, 0.1667, 0.1792], ["N", 0.5, 0.5, 0.1792], ["N", 0.6667, 0.8333, 0.1792], ["N", 0.5, 0.0, 0.1792], ["N", 0.6667, 0.3333, 0.1792], ["N", 0.8333, 0.6667, 0.1792], ["N", 0.8333, 0.1667, 0.1792], ["Ga", 0.0, 0.5, 0.2208], ["Ga", 0.1667, 0.8333, 0.2208], ["Ga", 0.0, 0.0, 0.2208], ["Ga", 0.1667, 0.3333, 0.2208], ["Ga", 0.3333, 0.6667, 0.2208], ["Ga", 0.3333, 0.1667, 0.2208], ["Ga", 0.5, 0.5, 0.2208], ["Ga", 0.6667, 0.8333, 0.2208], ["Ga", 0.5, 0.0, 0.2208], ["Ga", 0.6667, 0.3333, 0.2208], ["Ga", 0.8333, 0.6667, 0.2208], ["Ga", 0.8333, 0.1667, 0.2208], ["N", 0.1667, 0.6667, 0.2344], ["N", 0.3333, 1.0, 0.2344], ["N", 0.1667, 0.1667, 0.2344], ["N", 0.3333, 0.5, 0.2344], ["N", 0.5, 0.8333, 0.2344], ["N", 0.5, 0.3333, 0.2344], ["N", 0.6667, 0.6667, 0.2344], ["N", 0.8333, 1.0, 0.2344], ["N", 0.6667, 0.1667, 0.2344], ["N", 0.8333, 0.5, 0.2344], ["N", 0.0, 0.8333, 0.2344], ["N", 1.0, 0.3333, 0.2344], ["H", 0.3333, 1.0, 0.2561], ["H", 0.1667, 0.1667, 0.2561], ["H", 0.3333, 0.5, 0.2561], ["H", 0.5, 0.8333, 0.2561], ["H", 0.6667, 0.6667, 0.2561], ["H", 0.6667, 0.1667, 0.2561], ["H", 0.8333, 0.5, 0.2561], ["H", 0.0, 0.8333, 0.2561], ["H", 1.0, 0.3333, 0.2561], ["O", 0.8797, 0.6314, 0.7478], ["Sc", 0.6231, 0.3001, 0.8827], ["O", 0.1399, 0.6401, 0.9011], ["Sc", 0.4408, 0.9745, 0.7192], ["O", 0.4838, 0.47, 0.9599], ["O", 0.1775, 0.498, 0.6814], ["N", 0.7907, 0.5941, 0.8038], ["O", 0.5152, 0.6372, 0.6858], ["O", 0.3207, 0.1506, 0.9605], ["Sc", 0.6745, 0.6761, 0.6574], ["Sc", 0.0089, 0.8387, 0.6568], ["O", 0.5059, 0.0003, 0.9627], ["N", 0.6362, 0.7479, 0.7998], ["O", 0.7111, 0.0334, 0.6891], ["O", 0.4961, 0.3153, 0.9149], ["O", 0.1736, 0.8292, 0.6359], ["Sc", 0.9341, 0.965, 0.8749], ["O", 0.6691, 0.3337, 0.6377], ["O", 0.1766, 0.3397, 0.6351], ["O", 0.7884, 0.289, 0.8601], ["Sc", 0.8505, 0.6825, 0.7103], ["Sc", 0.8866, 0.2223, 0.7728], ["Sc", 0.6818, 0.929, 0.8217], ["O", 0.8494, 0.1827, 0.9613], ["Sc", 0.3808, 0.9189, 0.8841], ["O", 0.7909, 0.0189, 0.858], ["Sc", 0.6538, 0.4952, 0.9377], ["Sc", 0.1921, 0.3677, 0.7089], ["Sc", 0.8286, 0.3298, 0.939], ["Sc", 0.3214, 0.3065, 0.9371], ["Sc", 0.178, 0.168, 0.6595], ["O", 0.8407, 0.7731, 0.8524], ["Sc", 0.4339, 0.2151, 0.77], ["O", 0.9481, 0.585, 0.8526], ["Sc", 0.6831, 0.8844, 0.7214], ["O", 0.1545, 0.1523, 0.9153], ["Sc", 0.8403, 0.505, 0.6591], ["O", 0.079, 0.4204, 0.8481], ["O", 0.5758, 0.3983, 0.7475], ["O", 0.2815, 0.5725, 0.7909], ["O", 0.934, 0.2808, 0.908], ["O", 0.5084, 0.5027, 0.6359], ["Sc", 0.8364, 0.9997, 0.6593], ["Sc", 0.9794, 0.7437, 0.8228], ["O", 0.0593, 0.2602, 0.7988], ["O", 0.054, 0.1042, 0.8459], ["O", 0.8462, 0.3271, 0.6798], ["O", 0.6516, 0.1836, 0.9144], ["Sc", 0.5095, 0.8445, 0.9429], ["N", 0.3471, 0.1806, 0.6374], ["O", 0.6576, 0.4625, 0.8562], ["O", 0.0063, 0.5083, 0.6361], ["O", 0.6125, 0.2748, 0.7991], ["O", 0.6606, 0.3272, 0.9615], ["Sc", 0.7779, 0.4137, 0.827], ["Sc", 0.4879, 0.1461, 0.9394], ["O", 0.6888, 0.5226, 0.6875], ["Sc", 0.1854, 0.6818, 0.6651], ["O", 0.1665, 0.3153, 0.9596], ["O", 0.1451, 0.8254, 0.96], ["O", 0.3244, 0.9905, 0.9148], ["Sc", 0.7392, 0.0896, 0.8926], ["Sc", 0.3371, 0.0023, 0.6591], ["Sc", 0.1452, 0.9755, 0.9326], ["O", 0.1653, 0.0022, 0.6778], ["O", 0.5047, 0.15, 0.6842], ["Sc", 0.8121, 0.7476, 0.7739], ["O", 0.6613, 0.8282, 0.9608], ["Sc", 0.8643, 0.2123, 0.7136], ["O", 0.3167, 0.8475, 0.6876], ["Sc", 0.0091, 0.3421, 0.655], ["Sc", 0.9895, 0.4611, 0.8803], ["O", 0.9906, 0.4948, 0.9607], ["Sc", 0.4634, 0.7502, 0.7806], ["Sc", 0.7625, 0.4347, 0.7641], ["O", 0.3203, 0.6602, 0.6363], ["O", 0.33, 0.6889, 0.9593], ["Sc", 0.5307, 0.5201, 0.7203], ["O", 0.838, 0.164, 0.6354], ["N", 0.3573, 0.0242, 0.75], ["O", 0.806, 0.4661, 0.9078], ["O", 0.0029, 0.0103, 0.6355], ["O", 0.0565, 0.3163, 0.7409], ["O", 0.9931, 0.6737, 0.683], ["O", 0.5305, 0.8989, 0.9016], ["Sc", 0.1087, 0.5389, 0.8127], ["O", 0.9156, 0.4155, 0.7959], ["O", 0.5077, 0.0175, 0.6354], ["Sc", 0.6655, 0.6203, 0.83], ["O", 0.3384, 0.3443, 0.6841], ["O", 0.1417, 0.7299, 0.8066], ["O", 0.8166, 0.0521, 0.7426], ["O", 0.3474, 0.4759, 0.7367], ["O", 0.6997, 0.715, 0.7345], ["O", 0.6909, 0.8446, 0.6356], ["Sc", 0.2055, 0.9004, 0.7798], ["Sc", 0.1472, 0.6608, 0.942], ["N", 0.013, 0.8964, 0.791], ["O", 0.9883, 0.9864, 0.9592], ["Sc", 0.9961, 0.1675, 0.9358], ["O", 0.8414, 0.9964, 0.9114], ["O", 0.4934, 0.898, 0.8108], ["N", 0.3094, 0.0607, 0.808], ["O", 0.7928, 0.29, 0.7441], ["O", 0.9799, 0.8444, 0.9051], ["O", 0.0193, 0.2011, 0.684], ["Sc", 0.6634, 0.1575, 0.6602], ["Sc", 0.8459, 0.6452, 0.8854], ["O", 0.8041, 0.6596, 0.9613], ["Sc", 0.3572, 0.5257, 0.658], ["Sc", 0.9527, 0.2155, 0.8362], ["Sc", 0.2198, 0.387, 0.7711], ["O", 0.7012, 0.6533, 0.91], ["O", 0.4979, 0.0914, 0.8627], ["Sc", 0.499, 0.3239, 0.6621], ["Sc", 0.4932, 0.0841, 0.8192], ["Sc", 0.1433, 0.1048, 0.8069], ["O", 0.8393, 0.8383, 0.6833], ["Sc", 0.8133, 0.8191, 0.9365], ["N", 0.8364, 0.6642, 0.6365], ["O", 0.2817, 0.2546, 0.7786], ["O", 0.7866, 0.1166, 0.8072], ["O", 0.5099, 0.8499, 0.7413]]}, "definitions": "The barrier for holes is the channel's valence edge less the insulator's, and that for electrons is the insulator's conduction edge less the channel's. By our own rule, the glass's valence edge passes over one filled level for every 20 anions, which in oxides usually puts it 0.2 to 0.7 eV under the highest, and with nitrogen can put it further. Its conduction edge passes over up to as many empty levels that are spread over fewer than ten atoms.", "run_times": ["r²SCAN and HSE06 on the channel's crystal (4 atoms): 11 s on 16 vCPUs (Intel Xeon).", "melt, quench and vibrations of the glass with PET-MAD, 6 runs (107 atoms): 2,250 to 2,379 s each on 4 vCPUs (AMD EPYC).", "r²SCAN relaxation of the glass in the DFT code, 6 runs (107 atoms): 133 to 619 s each on 16 vCPUs (AMD EPYC, Intel Xeon).", "levels of the glass in the DFT code, once with HSE06 and twice with dielectric-dependent PBE0, 6 runs (107 atoms): 190 to 621 s each on 16 vCPUs (AMD EPYC, Intel Xeon).", "melt and quench of the insulator on the channel with PET-MAD, 10 runs (291 atoms): 1,000 to 2,315 s each on 16 vCPUs (AMD EPYC, Intel Xeon).", "r²SCAN relaxation of the stack in the DFT code, 10 runs (381 atoms): 334 to 837 s each on 16 vCPUs (AMD EPYC, Intel Xeon)."]}